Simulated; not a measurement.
{"material": "amorphous SiO₂/largely crystalline HfO₂ with an oxide layer of 50% In and 50% Sn", "family": "dipole layers between amorphous silica and largely crystalline hafnia", "design": {"dopant": "Sn", "codopant": "In", "share": 50}, "added_cations_1e14_per_cm2": {"In": 3.63, "Sn": 3.63}, "method": "Learned potentials made this structure. NEP89 quenched the two films, and PET-MAD relaxed them, and then, with every mass set to 25 u, melted the middle of the stack at 5000 K, held it at 3200 K for 4.5 ps, cooled it to 1400 K in 9 ps and then to 100 K, and relaxed it. r²SCAN at 500 eV (PAW, Γ point, dipole correction) then relaxed it for up to 12 steps, towards 0.12 eV/Å. Atoms tagged 0 stayed where the potentials put them, and those tagged 2 moved as one body. The undoped stacks' and crystalline oxides' values were calculated beforehand in the DFT code, with the same PAW files. A threshold shift is the vacuum step of a blank, which is the same stack with a layer of HfO₂, less this stack's.", "check_against_measurements": "This method missed its check: for six elements, differences between mean shifts were 0.32 V off, where 0.25 was allowed and predicting no change gives 0.44. That supports a large change's direction, and not its size. The other quantities are unchecked. No measured shift was compared for In. No measured shift was compared for Sn.", "limits": "There is no silicon channel, gate metal or fixed charge, and the layer was put at the interface by hand. The potentials have no explicit long-range electrostatics. PET-MAD's energies favour large dipoles more than r²SCAN's do, so it probably exaggerates differences between layers. The slab's free faces can set its gap. The melt's height is fixed by an assumed volume for each oxide, which the added thickness mostly repeats.", "note": "This is one small glass. Its step scatters from glass to glass by 0.6 to 1.2 V, depending on the layer, so only the mean of many is a prediction. A state's shares are as the DFT code divides it among the atoms, and another division would give other shares.", "zero_of_the_shifts": "The blank only adds HfO₂ to HfO₂, which should shift nothing, yet its vacuum step lies 0.26 ± 0.05 V from that of the stack with no layer, for an unknown cause. So the zero of these shifts is unsure by about that much, and those from the blank were mostly more negative than the measured ones. This layer's mean shift is negative from the blank and positive from the stack with no layer, so the calculation doesn't show which way it moves a threshold.", "threshold_shift_of_all_cells_V": {"mean": -0.106, "standard_error": 0.069, "cells": 125, "mean_from_the_stack_with_no_layer": 0.149}, "r2SCAN": {"vacuum_step_hafnia_less_silica_eV": -0.505, "slab_gap_eV": 2.526, "highest_filled_state_shares": {"O": 0.96, "Si": 0.0, "Hf": 0.04, "Sn": 0.0, "In": 0.0}, "lowest_empty_state_shares": {"O": 0.57, "Si": 0.02, "Hf": 0.1, "Sn": 0.18, "In": 0.13}, "threshold_shift_V": -1.422, "largest_force_left_eV_per_angstrom": 0.076, "dopants": {"In": {"effective_coordination_number": 4.06, "oxygen_bond_angstrom": 2.104, "share_of_its_oxygens_on_Si": 0.12, "share_of_its_oxygens_on_Hf": 0.82}, "Sn": {"effective_coordination_number": 5.11, "oxygen_bond_angstrom": 2.039, "share_of_its_oxygens_on_Si": 0.21, "share_of_its_oxygens_on_Hf": 0.79}}, "Si_O_Si_bridges": 44, "oxygens_on_one_Si": 8, "O_O_bonds": 0}, "structure_from_the_learned_potentials": {"cell_angstrom": [10.5, 10.5, 29.0], "elements": "O O O O Si O O Si Si Si O O Si O O O O Si Si O O O O O Si Si O Si O O O O O Si Si Si O Si Si Si Si O O O O O O Si O O O O O O O O O O Si Si Si O O Si O O Si O O O Si O O O O O Hf O O Hf O O O O Hf O O O O O O O Hf O Hf O Hf O O Hf O O Hf Hf Hf Hf O Hf Hf O O Hf O O Hf O O O O O O Hf Hf O Hf O O O O O Hf Hf Hf O O Hf O Hf O O Hf O O O O O O O Sn O O O O Sn In In O Sn In O Sn O O O O In", "tags": "1011010000011000100100010110010101111111100011011001010111101110100100012111122221221221111122111222111211122112121221212111211212122222122112221111111111111111111111", "positions_angstrom": [[4.961, 5.878, 12.68], [8.428, 9.501, 7.454], [1.29, 2.6, 9.6], [1.019, 5.977, 13.54], [6.46, 1.243, 5.977], [8.127, 7.348, 11.706], [7.334, 5.438, 5.694], [0.918, 10.482, 6.491], [5.293, 10.36, 8.222], [8.407, 6.592, 6.153], [3.147, 2.494, 6.06], [9.274, 5.688, 9.719], [6.975, 8.305, 11.079], [2.041, 4.934, 6.03], [6.105, 4.55, 7.944], [6.341, 0.931, 7.57], [5.1, 10.362, 9.814], [0.314, 2.493, 8.304], [7.405, 8.448, 8.149], [1.769, 9.327, 10.356], [0.814, 1.424, 7.214], [8.409, 8.034, 5.322], [5.873, 8.886, 7.761], [4.482, 5.235, 10.094], [0.693, 5.272, 6.898], [5.084, 10.37, 11.427], [5.328, 1.373, 11.952], [3.574, 0.929, 6.105], [9.287, 2.164, 8.697], [5.54, 2.935, 9.915], [3.861, 0.274, 7.581], [3.688, 9.956, 12.059], [2.281, 0.068, 5.593], [0.528, 9.36, 9.291], [0.941, 6.495, 15.075], [0.544, 5.332, 12.158], [9.427, 5.162, 12.217], [0.218, 6.446, 9.469], [9.119, 1.324, 10.089], [8.426, 5.833, 11.124], [2.266, 9.179, 11.912], [7.872, 6.982, 7.645], [10.147, 10.115, 5.543], [5.003, 0.852, 5.307], [6.368, 9.5, 11.987], [10.256, 7.971, 9.444], [0.218, 3.897, 7.563], [6.412, 2.319, 11.164], [7.066, 3.109, 12.408], [9.927, 5.966, 6.127], [1.153, 6.205, 8.126], [5.652, 7.455, 10.69], [7.592, 0.254, 5.317], [1.126, 9.739, 12.95], [3.555, 4.084, 8.071], [7.568, 1.336, 10.501], [3.017, 0.786, 15.236], [6.95, 5.217, 10.936], [1.02, 2.494, 11.194], [6.264, 4.364, 6.312], [5.466, 5.918, 11.162], [9.957, 10.471, 9.793], [1.038, 6.127, 10.836], [4.898, 4.13, 8.984], [9.964, 2.009, 11.339], [6.743, 2.852, 5.862], [3.355, 4.049, 6.445], [1.242, 3.87, 12.052], [0.94, 9.397, 7.695], [4.732, 4.597, 5.757], [8.635, 9.6, 5.844], [7.597, 8.812, 9.697], [4.536, 9.408, 21.877], [8.36, 7.674, 20.059], [6.509, 4.848, 19.055], [5.877, 0.132, 19.635], [10.374, 3.392, 16.174], [7.305, 0.661, 23.637], [2.007, 9.406, 21.671], [0.765, 2.408, 23.259], [7.305, 7.664, 23.649], [3.282, 5.814, 18.035], [7.305, 4.157, 23.643], [4.862, 4.162, 23.686], [2.768, 9.455, 15.972], [4.862, 7.656, 23.688], [4.541, 2.41, 21.872], [4.514, 2.217, 18.509], [8.665, 0.692, 19.958], [5.454, 3.743, 16.549], [0.976, 3.836, 19.361], [10.057, 7.137, 15.507], [6.01, 2.409, 23.266], [9.784, 9.407, 21.88], [2.569, 2.465, 19.383], [0.204, 6.478, 19.0], [4.376, 1.926, 16.512], [4.863, 0.66, 23.688], [7.256, 5.917, 21.688], [6.009, 9.408, 23.269], [10.148, 1.725, 17.213], [3.349, 7.541, 19.999], [7.526, 9.457, 19.411], [0.76, 5.909, 23.262], [9.635, 2.52, 19.208], [0.085, 0.376, 14.209], [0.823, 1.238, 19.348], [3.422, 7.658, 22.157], [6.005, 5.909, 23.269], [8.834, 4.122, 20.16], [3.425, 4.225, 20.1], [8.669, 7.66, 22.17], [4.489, 10.137, 17.109], [7.255, 9.41, 21.684], [8.856, 5.918, 19.256], [4.539, 5.91, 21.869], [10.118, 4.162, 23.69], [8.396, 3.511, 15.514], [2.058, 7.662, 23.635], [5.754, 8.178, 19.216], [9.785, 5.912, 21.876], [1.894, 5.689, 19.554], [0.418, 10.365, 17.947], [7.24, 9.463, 17.358], [3.425, 4.16, 22.154], [7.35, 8.356, 15.035], [8.704, 0.558, 14.126], [2.012, 2.411, 21.671], [1.272, 5.075, 15.902], [2.059, 4.155, 23.628], [4.165, 9.499, 19.229], [3.427, 0.659, 22.154], [8.673, 4.16, 22.169], [10.118, 0.66, 23.689], [9.788, 2.412, 21.876], [0.764, 9.406, 23.261], [2.253, 9.475, 17.957], [8.676, 0.66, 22.166], [2.058, 0.656, 23.625], [2.541, 2.94, 17.217], [8.565, 7.964, 16.537], [2.009, 5.915, 21.675], [10.116, 7.657, 23.693], [7.261, 2.414, 21.682], [5.997, 1.14, 15.361], [7.919, 6.306, 17.402], [0.595, 2.291, 14.528], [0.687, 10.001, 15.9], [6.06, 9.656, 15.746], [2.145, 7.59, 15.21], [4.381, 6.124, 15.419], [7.64, 2.446, 18.307], [2.725, 7.689, 12.368], [3.422, 4.72, 16.371], [7.433, 2.172, 14.166], [6.189, 2.201, 19.768], [3.31, 0.623, 20.08], [3.918, 7.12, 13.829], [2.635, 2.257, 13.693], [9.508, 9.048, 18.081], [7.284, 4.145, 17.257], [9.407, 4.251, 17.745], [2.081, 1.543, 11.92], [3.762, 3.315, 14.895], [4.426, 8.869, 14.774], [5.033, 6.219, 19.444]]}, "structure_after_r2SCAN": {"cell_angstrom": [10.5, 10.5, 29.0], "elements": "O O O O Si O O Si Si Si O O Si O O O O Si Si O O O O O Si Si O Si O O O O O Si Si Si O Si Si Si Si O O O O O O Si O O O O O O O O O O Si Si Si O O Si O O Si O O O Si O O O O O Hf O O Hf O O O O Hf O O O O O O O Hf O Hf O Hf O O Hf O O Hf Hf Hf Hf O Hf Hf O O Hf O O Hf O O O O O O Hf Hf O Hf O O O O O Hf Hf Hf O O Hf O Hf O O Hf O O O O O O O Sn O O O O Sn In In O Sn In O Sn O O O O In", "tags": "1011010000011000100100010110010101111111100011011001010111101110100100012111122221221221111122111222111211122112121221212111211212122222122112221111111111111111111111", "positions_angstrom": [[5.089, 5.696, 12.645], [8.428, 9.501, 7.454], [1.291, 2.553, 9.587], [1.196, 5.83, 13.443], [6.46, 1.243, 5.977], [8.194, 7.307, 11.694], [7.334, 5.438, 5.694], [0.918, 10.482, 6.491], [5.293, 10.36, 8.222], [8.407, 6.592, 6.153], [3.147, 2.494, 6.06], [9.31, 5.66, 9.691], [7.036, 8.272, 11.094], [2.041, 4.934, 6.03], [6.105, 4.55, 7.944], [6.341, 0.931, 7.57], [5.103, 10.328, 9.81], [0.314, 2.493, 8.304], [7.405, 8.448, 8.149], [1.856, 9.237, 10.29], [0.814, 1.424, 7.214], [8.409, 8.034, 5.322], [5.873, 8.886, 7.761], [4.518, 5.255, 10.066], [0.693, 5.272, 6.898], [5.116, 10.318, 11.42], [5.312, 1.338, 11.921], [3.574, 0.929, 6.105], [9.287, 2.164, 8.697], [5.521, 2.921, 9.909], [3.861, 0.274, 7.581], [3.724, 9.89, 12.058], [2.281, 0.068, 5.593], [0.565, 9.33, 9.294], [1.078, 6.241, 15.001], [0.621, 5.213, 12.093], [9.5, 5.11, 12.185], [0.243, 6.427, 9.469], [9.102, 1.284, 10.055], [8.488, 5.792, 11.11], [2.367, 9.007, 11.833], [7.872, 6.982, 7.645], [10.147, 10.115, 5.543], [5.003, 0.852, 5.307], [6.427, 9.49, 11.979], [10.282, 7.952, 9.483], [0.218, 3.897, 7.563], [6.417, 2.266, 11.122], [7.131, 3.01, 12.353], [9.927, 5.966, 6.127], [1.153, 6.205, 8.126], [5.71, 7.419, 10.74], [7.592, 0.254, 5.317], [1.212, 9.449, 12.891], [3.555, 4.084, 8.071], [7.538, 1.26, 10.423], [3.14, 0.513, 15.084], [7.023, 5.167, 10.88], [0.981, 2.386, 11.168], [6.264, 4.364, 6.312], [5.55, 5.861, 11.133], [10.006, 10.456, 9.796], [1.094, 6.037, 10.788], [4.898, 4.13, 8.984], [9.902, 2.0, 11.306], [6.743, 2.852, 5.862], [3.355, 4.049, 6.445], [1.286, 3.744, 11.998], [0.94, 9.397, 7.695], [4.732, 4.597, 5.757], [8.635, 9.6, 5.844], [7.62, 8.788, 9.697], [4.659, 9.047, 21.694], [8.502, 7.318, 19.875], [6.625, 4.455, 18.892], [6.014, -0.202, 19.459], [10.582, 3.09, 16.091], [7.428, 0.301, 23.454], [2.13, 9.045, 21.488], [0.888, 2.047, 23.076], [7.428, 7.303, 23.465], [3.46, 5.466, 17.876], [7.428, 3.796, 23.46], [4.985, 3.801, 23.502], [2.88, 9.206, 15.852], [4.984, 7.295, 23.505], [4.664, 2.049, 21.689], [4.637, 1.891, 18.319], [8.809, 0.327, 19.768], [5.622, 3.428, 16.361], [1.108, 3.494, 19.158], [10.179, 6.85, 15.402], [6.133, 2.048, 23.083], [9.906, 9.047, 21.697], [2.687, 2.12, 19.203], [0.367, 6.143, 18.829], [4.53, 1.634, 16.332], [4.986, 0.3, 23.505], [7.379, 5.556, 21.505], [6.132, 9.047, 23.086], [10.304, 1.406, 17.086], [3.481, 7.178, 19.822], [7.651, 9.096, 19.239], [0.883, 5.548, 23.079], [9.761, 2.167, 19.06], [0.18, 0.128, 14.106], [0.956, 0.888, 19.204], [3.545, 7.297, 21.974], [6.128, 5.548, 23.086], [8.961, 3.774, 19.986], [3.549, 3.862, 19.92], [8.792, 7.299, 21.987], [4.615, 9.851, 16.951], [7.378, 9.049, 21.501], [9.025, 5.566, 19.087], [4.662, 5.55, 21.686], [10.24, 3.801, 23.507], [8.59, 3.221, 15.379], [2.181, 7.301, 23.452], [5.885, 7.832, 19.033], [9.908, 5.551, 21.693], [2.055, 5.362, 19.379], [0.512, 10.011, 17.831], [7.344, 9.153, 17.175], [3.548, 3.799, 21.971], [7.438, 8.052, 14.85], [8.804, 0.312, 13.958], [2.135, 2.05, 21.488], [1.424, 4.815, 15.782], [2.181, 3.794, 23.445], [4.299, 9.172, 19.073], [3.55, 0.298, 21.971], [8.796, 3.8, 21.986], [10.241, 0.299, 23.505], [9.911, 2.051, 21.693], [0.886, 9.045, 23.078], [2.37, 9.174, 17.822], [8.798, 0.299, 21.983], [2.181, 0.296, 23.442], [2.654, 2.637, 17.022], [8.632, 7.629, 16.363], [2.132, 5.554, 21.492], [10.239, 7.296, 23.509], [7.383, 2.053, 21.499], [6.13, 0.85, 15.171], [8.023, 5.97, 17.239], [0.722, 2.023, 14.419], [0.804, 9.737, 15.783], [6.182, 9.378, 15.575], [2.272, 7.342, 15.137], [4.481, 5.85, 15.287], [7.785, 2.1, 18.112], [2.907, 7.528, 12.209], [3.573, 4.406, 16.203], [7.568, 1.958, 14.04], [6.318, 1.871, 19.569], [3.448, 0.286, 19.898], [3.982, 6.891, 13.743], [2.773, 1.938, 13.55], [9.589, 8.688, 17.893], [7.44, 3.825, 17.094], [9.534, 3.946, 17.602], [1.956, 1.322, 11.842], [3.909, 3.035, 14.712], [4.536, 8.614, 14.637], [5.193, 5.868, 19.274]]}, "run_times": ["melt and quench of 2 cells with the learned potential PET-MAD, 64 runs (166 atoms): 2,500 to 6,075 s each on 4 vCPUs (AMD EPYC, Intel Xeon).", "r²SCAN relaxation, 127 runs (166 atoms): 131 to 1,155 s each on 16 vCPUs (AMD EPYC, Intel Xeon).", "HSE06 single point, 4 runs (166 atoms): 437 to 1,219 s each on 16 vCPUs (AMD EPYC, Intel Xeon)."]}